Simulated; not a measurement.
{"formula": "Cs2PtC2", "space_group": "P-3m1", "property": "point defect", "of": {"defect": "P on C's site"}, "method": {"name": "HSE06 supercell at one k-point, with the atoms held where r²SCAN left them after a search in PBEsol, and corrected for its size", "program": "VASP 6.6.1, with our DFT code for the band gap and the permittivities, and pydefect 0.10.1 for the correction"}, "notes": ["Charges from +1 to −3 were calculated, in a supercell of 50 atoms whose images lie 11.4 Å apart. There, at one mean-value k-point, away from Γ, VASP relaxed 14 defect structures with PBEsol, and then, with r²SCAN, the best at each charge that the defect held. A relaxation stops, often at its first step in the second functional, once it is predicted to gain under 4 meV more in the first or 8 meV in the second, and that gain is counted. One that runs out of steps may have up to 50 meV left. The size correction (after Kumagai and Oba) uses a static permittivity of 7 to 27 by axis.", "Only the nearest neighbours are listed, so longer bonds may be left out.", "The remaining notes are on the crystal's structure and ground state.", "In an intermetallic compound, boride, carbide or silicide of a transition metal, the gap in r²SCAN can be too wide as well as too narrow.", "With spin–orbit coupling a gap in r²SCAN is usually too narrow, so it needn't be nearer the real one than the gap without."], "structure": {"cell": {"a": 5.69, "c": 5.216}, "sites": [["Cs", "2d", "1/3", "2/3", 0.2757], ["Pt", "1a", 0, 0, 0], ["C", "2c", 0, 0, 0.3786]], "relaxed_in": "r²SCAN", "starting_structure": "a measured one from the Crystallography Open Database"}, "values": {"host_band_gap_eV": 1.93, "stable_charges": [1, 0, -1], "transition_levels": [{"charges": "+1/0", "above_valence_band_eV": 1.07, "below_conduction_band_eV": 0.86}, {"charges": "0/-1", "above_valence_band_eV": 1.81, "below_conduction_band_eV": 0.12}]}, "ground_state": {"method": "r²SCAN", "program": "our DFT code", "energy_above_hull_meV_per_atom": 0, "magnetic_order": "none"}, "notes_on_the_results": {"notes": ["VASP then ran HSE06 on four of the defect's structures and on the perfect cell, with the atoms held. Those are the states that were stable in r²SCAN or might become so, and the hybrid hasn't tested any other charge. The valence-band top is the perfect cell's highest level, moved by r²SCAN's step from its k-point to the true top, and the gap of 1.9 eV is HSE06's by our DFT code. These values leave out spin–orbit coupling, which narrows the ground state's gap by 0.41 eV.", "As the Fermi level rises through the gap, the defect's charge goes from +1 to 0, then −1. (+1/0) lies 1.07 eV above the valence-band top and 0.86 eV below the conduction-band bottom. (0/−1) lies 1.81 eV above the valence-band top and 0.12 eV below the conduction-band bottom.", "Counting from the valence-band top, the study from r²SCAN's energies, in the same gap, has (+1/0) at 1.09 eV; (0/−1) at 1.75 eV.", "At a charge of +1, it has 1 C at 1.59 Å, where C had 1 C at 1.27 Å. At a charge of 0, with one unpaired electron and 57% of the atoms' spin on one C and one Pt, it has 1 C at 1.64 Å, where C had 1 C at 1.27 Å, and lies 0.5 Å off the site. At a charge of −1, it has 1 C at 1.66 Å, where C had 1 C at 1.27 Å, and lies 0.5 Å off the site."], "on_the_method": {"known_error": "Twenty donors' levels were 0.13 eV from measured ones on average, but the eight deeper than 0.1 eV were 0.3 off and the worst 1.2."}}, "run_times": {"this_property": ["Our DFT code, r²SCAN single point, 2 runs (5 atoms): 7 s (80 k-points) and 7 s (336 k-points) on 4 vCPUs (AMD EPYC).", "Our DFT code, HSE06 single point with band energies (5 atoms, 5×5×5 k-mesh, bands at 8 k-points): 74 s on 16 vCPUs (Intel Xeon).", "Our DFT code, r²SCAN single point with band energies (5 atoms, 150 k-points, bands at 4 k-points): 7 s on 4 vCPUs (Intel Xeon).", "Our DFT code, r²SCAN DFPT Γ-point phonons, permittivity and Born charges with their ground state (5 atoms, 180 k-points, 9×9×9 k-mesh for the density and further k-points of its own for the field's response): 30 s on 16 vCPUs (AMD EPYC).", "Our DFT code, r²SCAN DFPT Γ-point phonons with their ground state (5 atoms, 750 k-points): 24 s on 16 vCPUs (AMD EPYC).", "pydefect, finite-size charge corrections, 19 runs: 2 to 4 s each on 4 vCPUs, summing to 44 s.", "Its runs, timed or not, include those on the perfect crystal, and the semilocal search for the defect's structures."]}}